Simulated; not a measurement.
{"material": "amorphous SiO₂/largely crystalline HfO₂ with an oxide layer of 50% Ba and 50% Mg, at 10.9×10¹⁴ cations/cm²", "family": "thinner and thicker dipole layers between amorphous silica and largely crystalline hafnia", "design": {"dopant": "Ba", "codopant": "Mg", "share": 50, "cations": 12}, "added_cations_1e14_per_cm2": {"Ba": 5.44, "Mg": 5.44}, "method": "Learned potentials made this structure. NEP89 quenched the two films, and PET-MAD relaxed them, and then, with every mass set to 25 u, melted the middle of the stack at 5000 K, held it at 3200 K for 4.5 ps, cooled it to 1400 K in 9 ps and then to 100 K, and relaxed it. r²SCAN at 500 eV (PAW, Γ point, dipole correction) then relaxed it for up to 12 steps, towards 0.12 eV/Å. Atoms tagged 0 stayed where the potentials put them, and those tagged 2 moved as one body. The undoped stacks' and crystalline oxides' values were calculated beforehand in the DFT code, with the same PAW files. A threshold shift is the vacuum step of a blank, which is the same stack with a layer of HfO₂, less this stack's. The blank's layer has as many cations as this one. What HSE06 adds to the blank is taken from a blank with eight. No cell was tested for whether bonds still join the silica to the hafnia.", "check_against_measurements": "At this dose the method failed its check. With La, Al and Y, mean shifts from the blank were 0.37 V off, where predicting no shift gives 0.29, though the three came out in the measured order. From the stack with no layer, which wasn't the check's zero, they were 0.20 V off. The measured values were interpolated or scaled from other doses, and the other elements and quantities are unchecked at this one. No measured shift was compared for Ba. Measured with Mg alone, in other stacks: −0.2 V (Ritzenthaler et al., ICICDT 2015) and −0.5 V (Sato et al., VLSI Symposium 2008), both at unknown doses.", "limits": "There is no silicon channel, gate metal or fixed charge, and the layer was put at the interface by hand. The potentials have no explicit long-range electrostatics. PET-MAD's energies favour large dipoles more than r²SCAN's do, so it probably exaggerates differences between layers. The slab's free faces can set its gap. The melt's height is fixed by an assumed volume for each oxide, which the added thickness mostly repeats.", "note": "This is one small glass. Its step scatters from glass to glass by 0.6 to 1.2 V, depending on the layer, so only the mean of many is a prediction. A state's shares are as the DFT code divides it among the atoms, and another division would give other shares.", "zero_of_the_shifts": "The blank only adds HfO₂ to HfO₂, which should shift nothing, yet its vacuum step lies 0.41 ± 0.05 V from that of the stack with no layer, for an unknown cause. So the zero of these shifts is unsure by about that much, and those from the blank were mostly more negative than the measured ones.", "threshold_shift_of_all_cells_V": {"mean": -1.386, "standard_error": 0.094, "cells": 127, "mean_from_the_stack_with_no_layer": -0.976}, "r2SCAN": {"vacuum_step_hafnia_less_silica_eV": 1.487, "slab_gap_eV": 2.827, "highest_filled_state_shares": {"O": 0.95, "Si": 0.0, "Hf": 0.04, "Mg": 0.0, "Ba": 0.0}, "lowest_empty_state_shares": {"O": 0.71, "Si": 0.26, "Hf": 0.0, "Mg": 0.0, "Ba": 0.03}, "threshold_shift_V": -3.47, "largest_force_left_eV_per_angstrom": 0.488, "dopants": {"Ba": {"effective_coordination_number": 5.8, "oxygen_bond_angstrom": 2.673, "share_of_its_oxygens_on_Si": 0.52, "share_of_its_oxygens_on_Hf": 0.48}, "Mg": {"effective_coordination_number": 4.21, "oxygen_bond_angstrom": 2.013, "share_of_its_oxygens_on_Si": 0.39, "share_of_its_oxygens_on_Hf": 0.61}}, "Si_O_Si_bridges": 43, "oxygens_on_one_Si": 10, "O_O_bonds": 0}, "structure_from_the_learned_potentials": {"cell_angstrom": [10.5, 10.5, 30.0], "elements": "O Si O O O O O O O O O O O Si Si Si O O Si Si O O O O Si Si O Si Si O Si O Si O O O O Si O Si Si O O O Si O O O O O Si O O O O O O O Si O Si O Si O O Si Si Si Si O O O Hf O O Hf Hf O O O O O O O O O O O O Hf O O O Hf O Hf O O O O O O Hf O Hf O O Hf Hf Hf O O Hf O O O Hf Hf O O O O Hf O Hf Hf O Hf O Hf O Hf O O Hf Hf O O O Hf O O O Hf Mg Ba O Mg O O O Mg Mg Mg O O O Ba O Ba Mg O Ba O Ba O Ba O", "tags": "011001110001000011001101111100011001001110000010100101100001111000110011111211222221112122211112112122211122112122221122112121221122211222111212111111111111111111111111", "positions_angstrom": [[9.02, 7.674, 6.096], [8.733, 8.183, 12.25], [2.37, 4.592, 9.704], [6.569, 7.898, 8.706], [5.704, 0.952, 7.748], [4.125, 9.846, 14.173], [4.916, 7.671, 12.711], [2.684, 1.934, 9.265], [7.184, 9.766, 6.159], [5.627, 4.313, 5.53], [6.888, 3.154, 7.415], [0.574, 2.678, 10.592], [9.786, 10.264, 6.056], [10.114, 6.482, 6.435], [3.222, 9.884, 6.377], [6.782, 3.162, 5.787], [10.362, 8.488, 12.224], [2.408, 8.442, 12.9], [4.653, 4.762, 6.796], [9.652, 3.538, 6.071], [6.014, 6.156, 10.579], [1.367, 6.714, 11.05], [3.261, 10.345, 7.929], [5.89, 2.606, 9.825], [4.758, 6.437, 11.619], [2.432, 6.199, 9.881], [1.894, 10.113, 10.32], [1.141, 7.464, 12.554], [9.175, 4.836, 8.693], [6.327, 1.685, 5.296], [5.993, 0.391, 6.224], [6.894, 10.013, 10.138], [5.135, 0.613, 13.841], [0.166, 2.249, 5.93], [3.303, 5.57, 6.372], [0.785, 6.525, 13.74], [5.41, 5.811, 7.762], [2.508, 6.942, 6.789], [5.558, 0.255, 12.282], [7.123, 2.734, 10.905], [7.645, 8.818, 9.412], [2.224, 7.022, 8.381], [3.272, 8.268, 6.296], [9.987, 6.098, 8.027], [8.67, 9.215, 6.587], [1.891, 0.118, 5.755], [8.476, 8.012, 10.583], [4.352, 3.371, 7.633], [7.794, 1.394, 11.553], [10.084, 5.055, 5.624], [0.534, 0.724, 6.459], [8.456, 3.24, 10.141], [1.067, 7.062, 6.077], [4.238, 1.959, 13.783], [6.572, 3.489, 12.197], [8.748, 9.251, 8.208], [8.274, 3.358, 5.215], [9.363, 3.619, 7.654], [5.638, 2.512, 8.221], [2.827, 2.869, 11.736], [7.015, 0.007, 11.685], [3.759, 6.907, 10.391], [9.832, 3.653, 10.982], [4.597, 10.316, 5.656], [0.81, 0.624, 8.088], [6.348, 6.304, 8.962], [2.153, 3.045, 10.304], [3.814, 8.239, 13.831], [2.168, 0.381, 8.978], [7.698, 5.417, 8.957], [8.288, 7.065, 13.275], [10.074, 4.961, 10.059], [9.053, 7.266, 20.646], [5.606, 1.067, 20.156], [8.321, 4.037, 18.696], [2.093, 0.746, 24.352], [1.943, 9.525, 20.315], [0.246, 8.429, 21.144], [3.842, 7.144, 24.784], [3.842, 9.951, 24.725], [7.34, 9.953, 24.732], [7.344, 1.895, 24.783], [3.842, 4.702, 24.73], [2.842, 4.0, 16.026], [7.198, 3.336, 21.155], [5.652, 8.836, 18.676], [9.082, 4.748, 22.776], [3.906, 8.87, 21.062], [9.091, 7.47, 22.969], [9.091, 0.748, 24.355], [5.591, 9.996, 22.771], [6.338, 0.826, 14.834], [0.488, 3.508, 21.15], [7.561, 8.886, 17.838], [5.567, 3.522, 19.046], [2.092, 5.996, 24.357], [7.454, 8.688, 21.155], [8.497, 9.638, 16.346], [9.081, 9.997, 22.77], [9.323, 5.616, 16.137], [7.34, 4.704, 24.738], [5.591, 4.748, 22.775], [5.593, 0.747, 24.356], [2.695, 0.879, 20.402], [5.684, 4.827, 20.662], [4.051, 5.857, 20.236], [3.842, 1.892, 24.782], [0.343, 3.333, 23.256], [8.884, 3.664, 16.75], [2.092, 4.972, 20.295], [2.09, 4.744, 22.774], [8.977, 7.877, 18.774], [3.844, 8.582, 23.254], [2.093, 2.218, 22.965], [5.592, 7.469, 22.971], [2.09, 9.993, 22.769], [1.993, 2.642, 17.056], [9.071, 4.14, 20.568], [0.34, 9.952, 24.722], [0.343, 7.144, 24.782], [7.685, 10.489, 19.221], [3.709, 1.555, 17.714], [0.343, 8.581, 23.252], [0.367, 0.097, 19.802], [7.342, 3.338, 23.259], [7.305, 2.066, 19.251], [7.344, 7.146, 24.785], [3.843, 3.333, 23.256], [2.39, 9.057, 18.382], [5.713, 9.596, 20.504], [0.344, 1.893, 24.781], [9.091, 5.998, 24.36], [5.594, 2.22, 22.97], [7.485, 2.093, 17.242], [7.818, 6.425, 15.185], [5.593, 5.997, 24.36], [9.092, 2.221, 22.968], [0.341, 4.702, 24.728], [2.194, 3.247, 19.122], [3.973, 2.165, 19.675], [3.909, 3.528, 21.171], [2.092, 7.467, 22.967], [1.846, 1.017, 15.872], [7.342, 8.587, 23.256], [8.039, 3.49, 13.628], [0.517, 7.362, 17.226], [1.915, 5.984, 18.682], [0.818, 1.925, 20.082], [8.915, 2.525, 15.054], [10.333, 5.775, 20.35], [9.639, 3.805, 12.532], [8.061, 0.884, 15.719], [4.605, 3.336, 12.388], [2.881, 10.385, 17.076], [3.568, 7.495, 15.191], [6.833, 7.325, 16.592], [7.524, 5.869, 20.63], [1.64, 4.322, 13.864], [4.172, 5.197, 12.418], [4.175, 6.94, 17.767], [9.141, 0.012, 20.648], [9.124, 2.041, 20.133], [5.295, 3.086, 16.109], [7.937, 9.549, 12.587], [1.886, 0.621, 13.082], [0.101, 3.081, 17.327], [0.319, 8.482, 9.445], [7.082, 4.656, 14.965]]}, "structure_after_r2SCAN": {"cell_angstrom": [10.5, 10.5, 30.0], "elements": "O Si O O O O O O O O O O O Si Si Si O O Si Si O O O O Si Si O Si Si O Si O Si O O O O Si O Si Si O O O Si O O O O O Si O O O O O O O Si O Si O Si O O Si Si Si Si O O O Hf O O Hf Hf O O O O O O O O O O O O Hf O O O Hf O Hf O O O O O O Hf O Hf O O Hf Hf Hf O O Hf O O O Hf Hf O O O O Hf O Hf Hf O Hf O Hf O Hf O O Hf Hf O O O Hf O O O Hf Mg Ba O Mg O O O Mg Mg Mg O O O Ba O Ba Mg O Ba O Ba O Ba O", "tags": "011001110001000011001101111100011001001110000010100101100001111000110011111211222221112122211112112122211122112122221122112121221122211222111212111111111111111111111111", "positions_angstrom": [[9.02, 7.674, 6.096], [8.798, 8.057, 12.174], [2.354, 4.555, 9.657], [6.569, 7.898, 8.706], [5.704, 0.952, 7.748], [4.463, 9.633, 14.236], [4.956, 7.52, 12.706], [2.699, 1.917, 9.288], [7.184, 9.766, 6.159], [5.627, 4.313, 5.53], [6.888, 3.154, 7.415], [0.488, 2.634, 10.409], [9.786, 10.264, 6.056], [10.114, 6.482, 6.435], [3.222, 9.884, 6.377], [6.782, 3.162, 5.787], [10.426, 8.386, 12.192], [2.49, 8.368, 12.884], [4.653, 4.762, 6.796], [9.652, 3.538, 6.071], [6.034, 6.102, 10.56], [1.411, 6.662, 11.037], [3.261, 10.345, 7.929], [5.828, 2.569, 9.816], [4.762, 6.351, 11.575], [2.456, 6.152, 9.869], [1.891, 10.086, 10.301], [1.221, 7.382, 12.552], [9.175, 4.836, 8.693], [6.327, 1.685, 5.296], [5.993, 0.391, 6.224], [7.126, 10.108, 10.051], [5.232, 0.423, 13.587], [0.166, 2.249, 5.93], [3.303, 5.57, 6.372], [0.855, 6.449, 13.742], [5.41, 5.811, 7.762], [2.508, 6.942, 6.789], [5.546, -0.094, 12.049], [7.023, 2.733, 10.919], [7.682, 8.791, 9.388], [2.224, 7.022, 8.381], [3.272, 8.268, 6.296], [9.987, 6.098, 8.027], [8.67, 9.215, 6.587], [1.891, 0.118, 5.755], [8.512, 7.941, 10.509], [4.352, 3.371, 7.633], [7.724, 1.407, 11.673], [10.084, 5.055, 5.624], [0.534, 0.724, 6.459], [8.362, 3.172, 10.12], [1.067, 7.062, 6.077], [4.247, 1.658, 13.544], [6.44, 3.442, 12.2], [8.748, 9.251, 8.208], [8.274, 3.358, 5.215], [9.363, 3.619, 7.654], [5.638, 2.512, 8.221], [2.632, 2.885, 11.782], [7.08, -0.071, 11.648], [3.799, 6.862, 10.329], [9.764, 3.566, 10.932], [4.597, 10.316, 5.656], [0.81, 0.624, 8.088], [6.348, 6.304, 8.962], [2.083, 3.02, 10.301], [3.894, 8.146, 13.8], [2.168, 0.381, 8.978], [7.698, 5.417, 8.957], [8.349, 6.79, 12.992], [10.012, 4.927, 10.082], [9.622, 6.516, 20.081], [6.195, 0.324, 19.608], [8.911, 3.284, 18.135], [2.673, -0.051, 23.79], [2.529, 8.784, 19.819], [0.817, 7.67, 20.574], [4.422, 6.348, 24.222], [4.422, 9.155, 24.162], [7.92, 9.157, 24.17], [7.923, 1.098, 24.221], [4.422, 3.905, 24.168], [3.245, 3.33, 15.534], [7.78, 2.557, 20.58], [6.218, 8.211, 18.127], [9.662, 3.952, 22.214], [4.494, 8.074, 20.501], [9.671, 6.673, 22.406], [9.671, -0.049, 23.792], [6.17, 9.2, 22.209], [6.658, 0.813, 14.231], [1.077, 2.755, 20.6], [8.099, 8.194, 17.346], [6.129, 2.783, 18.512], [2.672, 5.2, 23.795], [8.014, 7.916, 20.577], [8.754, 8.964, 15.713], [9.661, 9.2, 22.208], [9.966, 4.962, 15.619], [7.92, 3.908, 24.176], [6.171, 3.952, 22.213], [6.173, -0.05, 23.794], [3.285, 0.13, 19.906], [6.261, 4.071, 20.139], [4.623, 5.103, 19.774], [4.422, 1.096, 24.22], [0.923, 2.536, 22.694], [9.328, 2.98, 16.192], [2.656, 4.188, 19.797], [2.67, 3.947, 22.212], [9.556, 7.163, 18.211], [4.424, 7.785, 22.691], [2.673, 1.421, 22.403], [6.172, 6.673, 22.409], [2.669, 9.196, 22.207], [2.502, 1.902, 16.584], [9.663, 3.392, 20.038], [0.92, 9.155, 24.16], [0.923, 6.348, 24.22], [8.313, 9.776, 18.674], [4.293, 0.825, 17.131], [0.923, 7.785, 22.69], [0.959, -0.665, 19.223], [7.922, 2.541, 22.697], [7.89, 1.323, 18.727], [7.924, 6.349, 24.223], [4.423, 2.536, 22.694], [3.022, 8.346, 17.901], [6.268, 8.865, 20.012], [0.924, 1.096, 24.219], [9.671, 5.202, 23.798], [6.174, 1.423, 22.408], [7.961, 1.402, 16.696], [8.381, 5.737, 14.788], [6.173, 5.201, 23.798], [9.672, 1.424, 22.406], [0.921, 3.906, 24.165], [2.716, 2.453, 18.583], [4.538, 1.376, 19.122], [4.464, 2.747, 20.597], [2.672, 6.67, 22.405], [2.162, 0.204, 15.553], [7.922, 7.79, 22.694], [8.113, 2.593, 13.399], [1.174, 6.804, 16.744], [2.483, 5.208, 18.189], [1.399, 1.14, 19.594], [9.478, 1.696, 14.481], [10.902, 5.023, 19.824], [9.569, 3.652, 12.48], [8.347, 0.231, 15.168], [4.452, 3.252, 12.463], [3.546, 9.541, 16.4], [3.557, 7.541, 15.229], [7.388, 6.516, 16.209], [8.108, 5.095, 20.086], [1.417, 4.076, 13.998], [4.104, 5.123, 12.31], [4.69, 6.32, 17.472], [9.749, -0.758, 20.096], [9.739, 1.303, 19.558], [5.721, 2.778, 15.958], [8.045, 9.456, 12.506], [1.571, 0.506, 13.148], [0.663, 2.552, 16.508], [0.347, 8.466, 9.459], [7.711, 3.891, 14.827]]}, "run_times": ["melt and quench of 2 cells with the learned potential PET-MAD, 64 runs (168 atoms): 2,081 to 5,093 s each on 4 vCPUs (AMD EPYC, Intel Xeon).", "r²SCAN relaxation, 127 runs (168 atoms): 87 to 958 s each on 16 vCPUs (AMD EPYC, Intel Xeon).", "HSE06 single point, 4 runs (168 atoms): 447 to 773 s each on 16 vCPUs (AMD EPYC, Intel Xeon)."]}